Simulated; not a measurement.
{"title": "SiH₂Cl₂(g) → SiHCl₂* + H*, at the two atoms of one dimer (bare Ge and bare Ga) on Ge(001)-2×1", "sort": "dissociative adsorption", "process": "epitaxy on Ge from the vapour, or its doping, pretreatment or contamination", "equation": "SiH₂Cl₂(g) → SiHCl₂* + H*", "surface": "Ge(001)-2×1: rows of dimers, eight to a cell. It is clean. The site is the two atoms of one dimer (Ge and Ga), which are bare. In the equation, * marks a group on the surface.", "molecules": ["dichlorosilane"], "series": [{"series": "dissociative adsorption, as the site's atoms change (reaction: SiH₂Cl₂(g) → SiHCl₂* + H*; crystal: Ge; face: (001)-2×1; cover of the other sites: none; site: the two atoms of one dimer)", "what_changes": "the site's atoms", "here": "at the two atoms of one dimer (bare Ge and bare Ga)"}, {"series": "dissociative adsorption, as the reaction changes (crystal: Ge; face: (001)-2×1; cover of the other sites: none; at the two atoms of one dimer (bare Ge and bare Ga))", "what_changes": "the reaction", "here": "SiH₂Cl₂(g) → SiHCl₂* + H*"}], "method": {"slab": "The slab has 7 atomic layers, and was built at the bulk's r²SCAN+rVV10 lattice constants. Its lowest two layers are held, as is the underside's ending of H. The top's reconstruction and cover were chosen, and weren't tested against others. For this record DFT relaxed all but the 64 held atoms of the slab's 144 (GaGe₁₁₁H₃₂), in a periodic cell of 16.00 by 16.00 Å at 90° (2.56 nm²) that is 27.5 Å high.", "dft": "Plane-wave PAW DFT in our DFT code, with a cutoff of 510 eV (around which the plane waves fade out), the single k-point (0.25, 0.25), Gaussian smearing of 0.02 eV and a dipole correction. Each gas is one molecule in a box, at the same cutoff. Structures were converged on r²SCAN+rVV10's own forces, to 0.03 eV/Å unless a doubt says otherwise, by our optimiser, in which a learned potential only chooses the next point. Each energy is then a single point with a search for lower electronic states, magnetic ones included. The values in HSE06-D3(BJ), rev-vdW-DF2 and RPBE are such single points on r²SCAN+rVV10's structures, and not those methods' own minima or saddles. RPBE has no dispersion term, so can put a state that dispersion binds, as it does a large adsorbed molecule, far too high.", "search": "Paths were searched with the potential PET-MAD (PET-MAD-S 1.6, learned from r²SCAN without spin), with D3(BJ) added. From 2 choices of reacting atoms it relaxed 325 poses with the bonds half made, tried to climb from 51 of them to saddles, and drove the bonds from 30 other starts, and found 39 paths, repeats included. The choices were of these sorts: SiHCl₂ goes to the Ge atom and H to the Ga atom; SiHCl₂ goes to the Ga atom and H to the Ge atom. Some of those tries were on this slab with its other bare atoms of group IV capped by H, since the potential can let them catch the fragments. A saddle from there was only a first guess on the bare slab. 3 of the lowest paths were then tried in DFT. The record gives one that runs downhill from the gas if there is one, and otherwise the lowest, preferring those without side reactions. Each saddle has a negative curvature in DFT, and was followed down on both sides. A lower path, or another reaction altogether, may exist. Any barrier between the gas and the path's start wasn't searched for in DFT.", "zero_point_terms": "They are harmonic, from the vibrations of 11 atoms at and around the reacting bonds, with all the others held. Each is for r²SCAN+rVV10's own states, and needn't suit a method whose value is between others.", "warnings": "The optimiser's points go through the program's interface for dynamics, which can warn of a trajectory's energy whenever the search jumps to an unrelated structure. A real change of electronic state at a given structure shows against its single point, and is then listed as a doubt."}, "known_errors": ["This sort of step missed our check against measurements. Against 3 measured activation energies of hydrides' and HCl's sticking on Si(001) and Ge(001), with zero-point terms added and the lowest of our mechanisms for each, r²SCAN+rVV10 was off by 0.33 eV on average (98% of their mean size), and too low in each. On the same structures the error was 0.26 eV (77%) in HSE06-D3(BJ), 0.21 eV (62%) in rev-vdW-DF2, 0.19 eV (57%) in RPBE. An apparent activation energy of sticking is only a rough measure of the saddle's energy from the gas.", "In 94 random steps of this kind, a second search with two to four times the tries found a path more than 0.1 eV lower, or one with no barrier, in 6, where barriers averaged 1.0 eV. Six slower ones hadn't ended, and neither search can find a mechanism that wasn't among its routes.", "On our structures, mostly of non-metals, VASP's single points repeated 133 of r²SCAN+rVV10's barriers to 0.008 eV on average (1% of their mean size), and 159 reaction energies to 0.012 eV (1%). A finer k-mesh moved such values by under 0.01 eV on average (under 1%), and by 0.17 eV at most.", "Energies are electronic ones, extrapolated to no smearing, with no zero-point, thermal or entropy terms and no spin–orbit coupling. They hold for this slab and coverage, and the slab's size wasn't varied for this case."], "doubts": ["Some of these results are doubtful; see the notes after them."], "reacting_bonds": {"site_and_mechanism": "SiHCl₂ goes to the Ge atom and H to the Ga atom", "bonds_to_form": ["Si145–Ge11", "H148–Ga12"], "bonds_to_break": ["Si145–H148"]}, "outcome": "One saddle was found on the path.", "values": [{"quantity": "barrier", "definition": "The energy of the saddle less that of the adsorbed complex. The path itself starts 0.24 eV above the latter, and no barrier between those two was calculated.", "eV": {"r²SCAN+rVV10": 0.75, "HSE06-D3(BJ)": 0.85, "rev-vdW-DF2": 0.8, "RPBE": 0.52}, "agreement": "The slab's 3 methods with dispersion span 0.10 eV, or 13% of r²SCAN+rVV10's value.", "zero_point_term_to_add_eV": {"r²SCAN+rVV10": -0.04}}, {"quantity": "saddle's energy from the gas", "definition": "The energy of the saddle less that of the reactants apart. It's negative where the saddle lies below the gas's level.", "eV": {"r²SCAN+rVV10": 0.18, "HSE06-D3(BJ)": 0.08, "rev-vdW-DF2": 0.32, "RPBE": 0.85}, "agreement": "The slab's 3 methods with dispersion agree on the sign, and span 0.24 eV, or 133% of r²SCAN+rVV10's value. RPBE, without dispersion, has the same sign as r²SCAN+rVV10.", "zero_point_term_to_add_eV": {"r²SCAN+rVV10": -0.02}}, {"quantity": "reverse barrier", "definition": "The energy of the saddle less that of the path's end.", "eV": {"r²SCAN+rVV10": 1.32, "HSE06-D3(BJ)": 1.37, "rev-vdW-DF2": 1.2, "RPBE": 1.16}, "agreement": "The slab's 3 methods with dispersion span 0.17 eV, or 13% of r²SCAN+rVV10's value.", "zero_point_term_to_add_eV": {"r²SCAN+rVV10": 0.0}}, {"quantity": "largest rise", "definition": "Each method's own largest rise from one state to a later one, between the reactants and the products, among the states that it calculated. In r²SCAN+rVV10 it's from the adsorbed complex to the saddle.", "eV": {"r²SCAN+rVV10": 0.75, "HSE06-D3(BJ)": 0.85, "rev-vdW-DF2": 0.8, "RPBE": 0.85}, "agreement": "The slab's 3 methods with dispersion span 0.10 eV, or 13% of r²SCAN+rVV10's value.", "zero_point_term_to_add_eV": {"r²SCAN+rVV10": -0.04}}, {"quantity": "adsorption energy", "definition": "The energy of the adsorbed complex less that of the reactants apart. It's negative where the gas binds, before it reacts. Only places near the reacting sites were searched.", "eV": {"r²SCAN+rVV10": -0.56, "HSE06-D3(BJ)": -0.77, "rev-vdW-DF2": -0.48, "RPBE": 0.33}, "agreement": "The slab's 3 methods with dispersion agree on the sign, and span 0.29 eV, or 52% of r²SCAN+rVV10's value. RPBE, without dispersion, has the opposite sign to r²SCAN+rVV10.", "zero_point_term_to_add_eV": {"r²SCAN+rVV10": 0.01}}, {"quantity": "reaction energy", "definition": "The energy of the path's end less that of the reactants apart. It's negative where the step releases energy. The product is the minimum in which this path ends, and may not be the lowest.", "eV": {"r²SCAN+rVV10": -1.14, "HSE06-D3(BJ)": -1.29, "rev-vdW-DF2": -0.88, "RPBE": -0.31}, "agreement": "The slab's 3 methods with dispersion agree on the sign, and span 0.41 eV, or 36% of r²SCAN+rVV10's value. RPBE, without dispersion, has the same sign as r²SCAN+rVV10.", "zero_point_term_to_add_eV": {"r²SCAN+rVV10": -0.02}}, {"quantity": "reaction energy to the lowest product found", "definition": "The same equation's energy, to the lowest product of a separate search over sites and conformers, which a learned potential proposed and DFT relaxed. No path to that product was calculated. This case's series take this value. Its route or site, before it relaxed: SiHCl₂ goes to the Ga atom and H to the Ge atom. In it Ge11 is bonded to H148, Ge23, Ge27 and Ga12; Ga12 is bonded to Si145, Ge28, Ge24 and Ge11; Si145 is bonded to H149, Cl147, Cl146 and Ga12; H148 is bonded to Ge11.", "eV": {"r²SCAN+rVV10": -1.27, "HSE06-D3(BJ)": -1.43, "rev-vdW-DF2": -1.0, "RPBE": -0.37}, "agreement": "The slab's 3 methods with dispersion agree on the sign, and span 0.43 eV, or 34% of r²SCAN+rVV10's value. RPBE, without dispersion, has the same sign as r²SCAN+rVV10."}], "rate_constants": {"about": "log₁₀ of rates in s⁻¹ over one saddle at one site, by harmonic transition-state theory. Each takes its method's energies, and r²SCAN+rVV10's quantum vibrations of the atoms that the zero-point terms cover, with those under 50 cm⁻¹ raised to that. The spread is that of the methods with dispersion. It isn't the whole error, since tunnelling, other paths, anharmonic motion and the other atoms' entropy are left out. None is given where a barrier is too low for the theory, or from a molecule that the method binds by under 3kT. They haven't been checked against measurements, and aren't rates of growth or etching.", "tables": [{"of": "From the gas over the saddle. It's for a free site and an ideal gas at 1 Torr, and holds while adsorbed molecules mostly desorb again. None is given where they would mostly fill the site.", "rates": [{"celsius": 300, "log10_per_second": {"r²SCAN+rVV10": -0.9, "HSE06-D3(BJ)": 0.0, "rev-vdW-DF2": -2.1, "RPBE": -6.7}, "spread_in_decades": 2.1}, {"celsius": 400, "log10_per_second": {"r²SCAN+rVV10": -0.5, "HSE06-D3(BJ)": 0.2, "rev-vdW-DF2": -1.6, "RPBE": -5.5}, "spread_in_decades": 1.8}, {"celsius": 500, "log10_per_second": {"r²SCAN+rVV10": -0.3, "HSE06-D3(BJ)": 0.4, "rev-vdW-DF2": -1.2, "RPBE": -4.6}, "spread_in_decades": 1.6}]}, {"of": "From the adsorbed complex over the saddle. The molecule can desorb instead, so this doesn't rank gases by how readily they react.", "rates": [{"celsius": 300, "log10_per_second": {"r²SCAN+rVV10": 5.7, "HSE06-D3(BJ)": 4.8, "rev-vdW-DF2": 5.2, "RPBE": null}, "spread_in_decades": 0.9}, {"celsius": 400, "log10_per_second": {"r²SCAN+rVV10": 6.6, "HSE06-D3(BJ)": 5.8, "rev-vdW-DF2": 6.2, "RPBE": null}, "spread_in_decades": 0.8}, {"celsius": 500, "log10_per_second": {"r²SCAN+rVV10": 7.3, "HSE06-D3(BJ)": 6.6, "rev-vdW-DF2": 7.0, "RPBE": null}, "spread_in_decades": 0.7}]}, {"of": "Backwards from the path's end over the saddle.", "rates": [{"celsius": 300, "log10_per_second": {"r²SCAN+rVV10": 1.0, "HSE06-D3(BJ)": 0.6, "rev-vdW-DF2": 2.1, "RPBE": 2.5}, "spread_in_decades": 1.5}, {"celsius": 400, "log10_per_second": {"r²SCAN+rVV10": 2.7, "HSE06-D3(BJ)": 2.4, "rev-vdW-DF2": 3.7, "RPBE": 4.0}, "spread_in_decades": 1.3}, {"celsius": 500, "log10_per_second": {"r²SCAN+rVV10": 4.0, "HSE06-D3(BJ)": 3.7, "rev-vdW-DF2": 4.8, "RPBE": 5.1}, "spread_in_decades": 1.1}]}]}, "states": {"about": "All of these are r²SCAN+rVV10's, unless a key names another method. An atom's number is its place in the cell, and a bonded neighbour is any atom within about 1.3 times the sum of the covalent radii, which at a saddle can be a mere contact. Energies count from the surface before the step, with any arriving gas far away. An imaginary wavenumber is from DFT's curvature along a direction that the optimiser's model gave, so its size is a lower limit. Stiff vibrations are the harmonic ones above 1300 cm⁻¹, of the atoms around the reacting bonds alone. Bader's charges are left out where their basins were doubtful, and on a slab with covalent bonds between like atoms, where their signs can mislead. Löwdin's are on another scale, and are too positive by the electrons that their orbitals miss, as their mean shows. Atoms' moments are Hirshfeld's. A slab's gap and edges are those of the whole thin slab at its k-points, surface states and underside included, so they aren't the material's own. Those points omit Γ, so they can overstate even the slab's gap, and serve only to compare states. Where a molecule has no bound empty level, its LUMO is a state of its box. The dipole is the whole cell's, and is positive where its positive end is on top.", "in_order": [{"state": "the surface before the step", "is": "a minimum", "bonded_neighbours_Å": {"Ge11": "Ga12 2.46, Ge27 2.47, Ge23 2.47", "Ga12": "Ge28 2.43, Ge24 2.43, Ge11 2.46"}, "loewdin_charges_e": {"Ge11": -0.01, "Ga12": 0.13, "mean of all atoms": 0.03}, "moments_muB": {"cell": 1.0, "Ge11": 0.51}, "gap_eV": {"r²SCAN+rVV10": 0.59, "HSE06-D3(BJ)": 0.91}, "band_edges_from_the_vacuum_eV": {"r²SCAN+rVV10": {"highest_filled": -4.95, "lowest_empty": -4.36}, "HSE06-D3(BJ)": {"highest_filled": -5.02, "lowest_empty": -4.11}}, "dipole_e_Å": -0.05}, {"state": "the arriving gas", "is": "a molecule of SiH₂Cl₂", "lengths_Å": {"Si145–H148": 1.47}, "stiff_vibrations_per_cm": [2268, 2280], "bonded_neighbours_Å": {"Si145": "H148 1.47, H149 1.47, Cl146 2.04, Cl147 2.04", "H148": "Si145 1.47"}, "loewdin_charges_e": {"Si145": 0.97, "H148": -0.08, "mean of all atoms": 0.07}, "homo_lumo_gap_eV": {"r²SCAN+rVV10": 7.38, "HSE06-D3(BJ)": 8.03}}, {"state": "the adsorbed complex", "is": "a minimum off the path, the lowest that was found with the gas whole, which may lie at another site", "energy_eV": -0.56, "lengths_Å": {"Si145–H148": 1.47, "Cl147–Ga12": 2.95, "Cl146–Ge9": 3.15}, "stiff_vibrations_per_cm": [2267, 2298], "bonded_neighbours_Å": {"Ge9": "Ge25 2.46, Ge21 2.46, Ge10 2.54", "Ga12": "Ge28 2.44, Ge24 2.45, Ge11 2.46", "Si145": "H148 1.47, H149 1.47, Cl146 2.06, Cl147 2.07", "Cl146": "Si145 2.06", "Cl147": "Si145 2.07", "H148": "Si145 1.47"}, "loewdin_charges_e": {"Ge9": 0.19, "Ga12": 0.08, "Si145": 0.9, "Cl146": -0.17, "Cl147": -0.16, "H148": -0.09, "mean of all atoms": 0.03}, "moments_muB": {"cell": 1.0, "Ge11": 0.52}, "gap_eV": {"r²SCAN+rVV10": 0.61, "HSE06-D3(BJ)": 0.95}, "dipole_e_Å": 0.01}, {"state": "the path's start", "is": "a minimum", "energy_eV": -0.33, "lengths_Å": {"Si145–Ge11": 3.91, "H148–Ga12": 2.12, "Si145–H148": 1.5}}, {"state": "the saddle", "is": "a saddle", "energy_eV": 0.18, "lengths_Å": {"Si145–Ge11": 2.74, "H148–Ga12": 1.71, "Si145–H148": 1.65}, "angles_deg": {"H148–Si145–Ge11": 90, "Si145–H148–Ga12": 107}, "imaginary_wavenumber_per_cm": 82, "stiff_vibrations_per_cm": [1478, 2129], "bonded_neighbours_Å": {"Ge11": "Ge23 2.44, Ge27 2.46, Ga12 2.53, Si145 2.74", "Ga12": "H148 1.71, Ge24 2.42, Ge28 2.43, Ge11 2.53, Si145 2.71", "Si145": "H149 1.49, H148 1.65, Cl147 2.05, Cl146 2.09, Ga12 2.71, Ge11 2.74", "H148": "Si145 1.65, Ga12 1.71"}, "loewdin_charges_e": {"Ge11": -0.05, "Ga12": 0.05, "Si145": 0.9, "H148": -0.06, "mean of all atoms": 0.03}, "moments_muB": {"cell": 1.0, "Ge11": 0.4}, "gap_eV": {"r²SCAN+rVV10": 0.49, "HSE06-D3(BJ)": 0.81}, "dipole_e_Å": -0.32}, {"state": "the path's end", "is": "a minimum", "energy_eV": -1.14, "lengths_Å": {"Si145–Ge11": 2.37, "H148–Ga12": 1.55, "Si145–H148": 4.5}, "stiff_vibrations_per_cm": [1948, 2202], "bonded_neighbours_Å": {"Ge11": "Si145 2.37, Ge23 2.45, Ge27 2.46, Ga12 2.50", "Ga12": "H148 1.55, Ge28 2.49, Ge24 2.50, Ge11 2.50", "Si145": "H149 1.48, Cl147 2.05, Cl146 2.07, Ge11 2.37", "H148": "Ga12 1.55"}, "loewdin_charges_e": {"Ge11": -0.1, "Ga12": 0.03, "Si145": 0.81, "H148": -0.07, "mean of all atoms": 0.03}, "moments_muB": {"cell": 1.0, "Ge7": 0.46}, "gap_eV": {"r²SCAN+rVV10": 0.53, "HSE06-D3(BJ)": 0.82}, "dipole_e_Å": -0.35}]}, "structures": {"about": "Positions in Å of the reacting groups and the atoms that hold them, with the vacuum along +z. The slab is periodic in its plane, so two bonded atoms may be printed a cell apart. The minima and saddles are r²SCAN+rVV10's.", "the path's start": "Ge11 8.55 8.00 15.34; Ga12 11.00 8.00 15.03; Ge23 8.07 5.90 14.14; Ge24 11.97 5.96 14.12; Ge27 8.07 10.10 14.15; Ge28 11.97 10.04 14.13; Si145 11.12 8.08 18.29; Cl146 12.51 7.76 19.73; Cl147 10.42 9.99 18.37; H148 11.82 7.91 16.98; H149 10.01 7.12 18.43", "the saddle": "Ge11 8.64 8.00 15.20; Ga12 11.17 8.00 15.11; Ge23 8.08 5.88 14.12; Ge24 11.94 5.95 14.09; Ge27 8.09 10.14 14.12; Ge28 11.92 10.07 14.09; Si145 10.02 7.50 17.51; Cl146 11.24 6.07 18.42; Cl147 9.80 9.21 18.62; H148 11.41 8.03 16.80; H149 8.74 6.75 17.66", "the path's end": "Ge11 8.69 8.03 15.37; Ga12 11.19 8.02 15.60; Ge23 8.07 6.06 14.06; Ge24 11.94 6.14 14.14; Ge27 8.11 10.06 14.12; Ge28 11.90 9.90 14.15; Si145 7.31 8.02 17.30; Cl146 6.39 6.18 17.52; Cl147 8.38 8.42 19.01; H148 11.80 7.99 17.02; H149 6.21 9.01 17.24"}, "notes_on_the_results": {"doubts": ["Another proposed path, which might be lower, came to nothing in DFT. It reacted in another way first."]}, "run_times": ["relaxations with the learned potential PET-MAD and D3(BJ) (144 atoms): 150 s on 8 vCPUs (AMD EPYC).", "r²SCAN+rVV10 relaxation in our DFT code, with the learned potential PET-MAD choosing the steps, 9 runs (144 to 149 atoms): 513 to 1,694 s each on 16 vCPUs (AMD EPYC).", "r²SCAN+rVV10 single point in our DFT code, with a search for lower electronic states, 13 runs (144 to 149 atoms): 372 to 1,682 s each on 16 vCPUs (AMD EPYC, Intel Xeon, Intel Xeon 6975P-C).", "a run of our DFT code that needed more memory, 2 runs (144 to 149 atoms): 912 to 28,376 s each on 16 vCPUs (AMD EPYC, Intel Xeon).", "r²SCAN+rVV10 relaxation in our DFT code, with the learned potential PET-MAD choosing the steps (144 atoms): 666 s on 32 vCPUs (AMD EPYC).", "search for the step's paths with the learned potential PET-MAD and D3(BJ), 3 runs (149 to 163 atoms): 2,788 to 3,621 s each on 16 vCPUs (AMD EPYC, Intel Xeon).", "r²SCAN+rVV10 relaxation of a molecule in our DFT code, with the learned potential PET-MAD choosing the steps (5 atoms): 17 s on 8 vCPUs (AMD EPYC).", "r²SCAN+rVV10 single point of a molecule in our DFT code, with a search for lower electronic states (5 atoms): 21 s on 8 vCPUs (AMD EPYC).", "r²SCAN+rVV10 search for saddles and their ends in our DFT code, with the learned potential PET-MAD choosing the steps (149 atoms): 23,735 s on 32 vCPUs (Intel Xeon).", "search for the lowest product with the learned potential PET-MAD and D3(BJ) (149 atoms): 327 s on 16 vCPUs (Intel Xeon).", "rev-vdW-DF2 single point in our DFT code, with a search for lower electronic states, 2 runs (144 to 149 atoms): 398 to 654 s each on 16 vCPUs (AMD EPYC, Intel Xeon Platinum 8375C).", "RPBE single point in our DFT code, with a search for lower electronic states, 2 runs (144 to 149 atoms): 427 to 1,268 s each on 16 vCPUs (Intel Xeon, Intel Xeon 6975P-C).", "HSE06-D3(BJ) single point in our DFT code, with a search for lower electronic states (149 atoms): 51 s on one H100.", "rev-vdW-DF2 single point of a molecule in our DFT code, with a search for lower electronic states (5 atoms): 11 s on 8 vCPUs (AMD EPYC).", "RPBE single point of a molecule in our DFT code, with a search for lower electronic states (5 atoms): 7 s on 8 vCPUs (AMD EPYC).", "HSE06-D3(BJ) single point of a molecule in our DFT code, with a search for lower electronic states (5 atoms): 16 s on 8 vCPUs (AMD EPYC).", "HSE06-D3(BJ) single point in our DFT code, with a search for lower electronic states (144 atoms): 1,194 s on 32 vCPUs (Intel Xeon).", "rev-vdW-DF2 single points on 3 structures in our DFT code, with a search for lower electronic states (149 atoms): 1,197 s on 16 vCPUs (AMD EPYC).", "RPBE single points on 3 structures in our DFT code, with a search for lower electronic states (149 atoms): 1,045 s on 16 vCPUs (AMD EPYC).", "HSE06-D3(BJ) single points on 3 structures in our DFT code, with a search for lower electronic states (149 atoms): 118 s on one H100.", "r²SCAN+rVV10 force constants by finite differences in our DFT code, 4 runs (144 to 149 atoms): 5,634 to 9,885 s each on 16 vCPUs (AMD EPYC, Intel Xeon).", "r²SCAN+rVV10 force constants by finite differences in our DFT code (5 atoms): 58 s on 8 vCPUs (AMD EPYC)."]}